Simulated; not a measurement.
{"formula": "NiRhPt", "space_group": "Cmcm", "property": "Bader charges", "method": {"name": "r²SCAN, with Bader's analysis of the density", "program": "our DFT code", "known_error": "In our tests on over 100 crystals, our DFT code's and VASP's mean charges of an element differed by 0.01 e in the median, and by about 0.3 e at most, in perchlorates, where our DFT code's match a calculation with all the electrons."}, "notes": ["A Bader charge is not an oxidation state: in a salt it's usually smaller, and in an alloy it also counts how the atoms share the space.", "Our own script averages the atoms' charges, and gives any maximum of the density on a bond between two like atoms of a non-metal or metalloid to those atoms.", "Electrons between the atoms, as in an electride, count as an atom's unless the density has a maximum there.", "The values leave out spin–orbit coupling.", "The remaining notes are on the crystal's structure and ground state.", "The magnetic orders were compared without spin–orbit coupling, which is strong on Rh, and can change which is lowest.", "r²SCAN can give a metal moments that are too large, or that the real one lacks, and can choose the wrong order."], "values": {"mean_charges_e": {"Ni": 0.36, "Rh": 0.05, "Pt": -0.4}, "mean_basin_volumes_Å3": {"Ni": 10.0, "Rh": 13.9, "Pt": 16.2}}, "structure": {"cell": {"a": 3.818, "b": 11.048, "c": 3.813}, "sites": [["Ni", "4c", 0, 0.2485, 0.25], ["Rh", "4c", 0, 0.591, 0.25], ["Pt", "4c", 0, 0.9085, 0.25]], "relaxed_in": "r²SCAN", "starting_structure": "a calculated one from the Alexandria database"}, "ground_state": {"method": "r²SCAN", "program": "our DFT code", "energy_above_hull_meV_per_atom": 39, "magnetic_order": "ferromagnetic"}, "run_times": {"this_property": ["Our DFT code, r²SCAN single point with Bader charges (6 atoms, 1,280 k-points, spin-polarised): 40 s on 16 vCPUs (Intel Xeon)."]}}